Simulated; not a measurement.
{"formula": "MgCoSiO4", "space_group": "Pnma", "property": "effective masses", "method": {"name": "r²SCAN+U without spin–orbit coupling or phonons, as the bare bands' conductivity masses, averaged over each edge's carriers at 300 K", "program": "The DFT code and BoltzTraP2 26.3.1"}, "notes": ["A carrier's mass is the harmonic mean over directions.", "The distance to the next band is the least at one k-point, among the states within 0.1 eV of the edge.", "The moments are held in their order, which a real crystal may have lost at 300 K. Another order, even of nearly the same energy, can halve or double a heavy mass.", "Values are capped at 50 mₑ. A heavier mass is only rough, and the interpolation's noise can make it far too light.", "These masses can depend strongly on the U, and with the same U two codes differed by a quarter in one of our tests. Real carriers in such a crystal may hop as small polarons, which are left out.", "The remaining notes are on the crystal's structure and ground state.", "In our tests on oxides, the gap in r²SCAN with a U missed measured ones by 0.5 eV on average, and was about as often too wide as too narrow.", "r²SCAN+U can choose the wrong magnetic order, or give one to a crystal that really has none."], "caution": "Some of these results are doubtful; see the notes after them.", "structure": {"cell": {"a": 10.253, "b": 5.975, "c": 4.782}, "sites": [["Mg", "4c", 0.2237, 0.25, 0.492], ["Co", "4a", 0, 0, 0], ["Si", "4c", 0.4048, 0.25, 0.9272], ["O", "4c", 0.0527, 0.25, 0.7108], ["O", "4c", 0.4048, 0.25, 0.2671], ["O", "8d", 0.1649, 0.5333, 0.2805]], "relaxed_in": "r²SCAN+U (U = 2.3 eV on Co)", "starting_structure": "a calculated one from the Open Quantum Materials Database"}, "values": {"electron_mass_mₑ": 9.4, "electron_masses_by_direction_mₑ": {"along b": 3.2, "along c": "over 50", "along a": "over 50"}, "electron_density_of_states_mass_mₑ": 14, "effective_density_of_conduction_states_at_300_K_per_cm3": 1.3e+21, "distance_to_the_next_conduction_band_of_its_spin_eV": 0.0, "hole_mass_mₑ": 4.9, "hole_masses_by_direction_mₑ": {"along b": 2.4, "along a": 8.6, "along c": 11}, "hole_density_of_states_mass_mₑ": 4.2, "effective_density_of_valence_states_at_300_K_per_cm3": 2.2e+20, "distance_to_the_next_valence_band_of_its_spin_eV": 0.0}, "ground_state": {"method": "r²SCAN+U", "program": "dft", "energy_above_hull_meV_per_atom": 0, "magnetic_order": "antiferromagnetic"}, "notes_on_the_results": {"notes": ["Electrons: 3.16 mₑ along b, 690 along c and 970 along a, with a harmonic mean of 9.41. Their density-of-states mass, with all bands and valleys, is 13.9 mₑ. At the edge's own wavevector, the next band of its spin lies 0.01 eV higher. Among the states within 0.1 eV of the edge, that vertical distance falls to zero.", "The magnetic cell is twice as large as the crystal's primitive cell. That folds the bands, so the next band can be the same one, brought from another wavevector."], "on_the_method": {"known_error": "We have no test on magnets or on bands as narrow as its electrons' and holes', whose masses depend strongly on the functional and the U, and whose real carriers often hop as small polarons."}}, "run_times": {"this_property": ["r²SCAN+U single point with band energies, 8 runs (56 atoms, 72 k-points, spin-polarised): from 34 s (bands at 1 k-point) to 7.7 min (bands at 135 k-points) on 16 vCPUs, summing to 29 min.", "BoltzTraP2, band interpolation and Boltzmann transport (56 atoms, 28 bands, 211 irreducible k-points): 6 s on 4 vCPUs (AMD EPYC).", "Together these used 7.8 vCPU-hours."]}}